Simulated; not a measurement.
{"formula": "NiTiF6", "space_group": "R-3", "property": "lattice thermal conductivity", "of": {"temperature_K": 300}, "method": {"name": "the phonons' Boltzmann equation with three-phonon, four-phonon and isotope scattering but none by spins, and wave-like tunnelling between branches, on forces from r²SCAN+U", "program": "The DFT code, phono3py 4.13 and FourPhonon 1.3, with our own scripts for the force constants", "known_error": "In our test of r²SCAN near 300 K on 44 crystals that are bonded in three dimensions, it lay typically 13% above single crystals' measured values and 50% above polycrystals', and one in ten was off by a factor of 2. None of those was a metal or a magnet, or held hydrogen."}, "notes": ["The crystal is taken as perfectly ordered, and any mixing of its elements on one kind of site, as in a solid solution, would usually lower the conductivity, and greatly if their masses differ widely.", "The conductivity is a mean over directions, for the perfect lattice as it is at 0 K, whether or not that survives to this temperature.", "The force constants were fitted to the forces in 84 randomly displaced supercells, with Born charges found by perturbation theory with PBEsol+U, on the crystal as relaxed in that, with a U of 6.2 eV on Ni.", "The strongest bonds set the cubic forces' share, which says little of a loosely held atom.", "The carriers' medians are weighted by the heat that each mode carries, and that of the free path needn't be the product of the other two. These medians follow whichever modes still carry the heat, so more scattering can raise them.", "Branches are counted from the lowest at each wavevector.", "The phonons' mesh has 1,089 wavevectors, and a listed mode's share of the heat is that of all its equivalent wavevectors together. The modes nearest Γ also stand for the longer waves that the mesh misses, so their shares, and those of the lowest frequencies, depend on the mesh.", "Tunnelling between branches is in the conductivity, and is left out of the shares of the heat and of the medians.", "The heat capacity and the diffusivity too are the vibrations' alone.", "Wavevectors q are in the reciprocal axes of the conventional cell.", "The remaining notes are on the crystal's structure and ground state.", "In our tests on five chlorides and bromides, the gap in r²SCAN with a U was up to 1.5 eV too narrow. We have tested no fluoride, whose gap may be several eV too narrow.", "r²SCAN+U can choose the wrong magnetic order, or give one to a crystal that really has none."], "values": {"conductivity_W_per_m_K": 6.3, "conductivity_by_axis_W_per_m_K": {"a": 5.4, "b": 5.4, "c": 8.0}, "isotopically_pure_conductivity_W_per_m_K": 6.3, "conductivity_in_100_nm_grains_W_per_m_K": 5.0, "conductivity_by_axis_within_one_100_nm_grain_W_per_m_K": {"a": 4.5, "b": 4.5, "c": 6.2}, "frequency_below_which_heat_is_carried_in_100_nm_grains_cm-1": {"50%": 84, "90%": 261}, "percent_of_heat_by_the_lowest_three_branches_in_100_nm_grains": 74, "lattice_thermal_diffusivity_mm2_per_s": 2.3, "isochoric_heat_capacity_MJ_per_m3_K": 2.68, "heat_carriers": {"median_free_path_nm": 16, "median_speed_km_per_s": 2.9, "median_lifetime_ps": 5.2, "percent_of_heat_capacity_that_carries_half_the_heat": 2.6}, "frequency_below_which_heat_is_carried_cm-1": {"50%": 74, "90%": 220}, "percent_of_heat_by_frequency_cm-1": {"0 to 50": 30, "50 to 100": 42, "100 to 150": 11, "150 to 200": 6, "200 to 250": 3, "250 to 300": 2, "300 to 350": 3, "over 350": 3}, "percent_of_heat_by_branch": {"1": 35, "2": 29, "3": 15, "4": 2, "5": 2, "6": 2, "7 to 24": 15}, "modes_that_carry_the_most_heat": [{"branch": 2, "at": "q = (1/11, 0, 0)", "equivalent_wavevectors": 6, "frequency_cm-1": 23, "speed_km_per_s": 4.0, "lifetime_ps": 32, "percent_of_heat": 3.3}, {"branch": 1, "at": "q = (1/11, 0, 0)", "equivalent_wavevectors": 6, "frequency_cm-1": 19, "speed_km_per_s": 3.6, "lifetime_ps": 36, "percent_of_heat": 3.0}, {"branch": 2, "at": "q = (0, 1/11, 1/3)", "equivalent_wavevectors": 6, "frequency_cm-1": 31, "speed_km_per_s": 3.9, "lifetime_ps": 31, "percent_of_heat": 3.0}, {"branch": 3, "at": "q = (1/11, 0, 0)", "equivalent_wavevectors": 6, "frequency_cm-1": 31, "speed_km_per_s": 5.2, "lifetime_ps": 13, "percent_of_heat": 2.1}, {"branch": 1, "at": "q = (0, 1/11, 1/3)", "equivalent_wavevectors": 6, "frequency_cm-1": 27, "speed_km_per_s": 2.8, "lifetime_ps": 30, "percent_of_heat": 1.6}, {"branch": 3, "at": "q = (0, 0, 1/3)", "equivalent_wavevectors": 2, "frequency_cm-1": 41, "speed_km_per_s": 4.9, "lifetime_ps": 22, "percent_of_heat": 1.5}, {"branch": 1, "at": "q = (1/11, 0, 1/3)", "equivalent_wavevectors": 6, "frequency_cm-1": 25, "speed_km_per_s": 2.3, "lifetime_ps": 41, "percent_of_heat": 1.4}, {"branch": 2, "at": "q = (1/11, 1/11, 1/3)", "equivalent_wavevectors": 6, "frequency_cm-1": 41, "speed_km_per_s": 3.9, "lifetime_ps": 16, "percent_of_heat": 1.2}], "heat_capacity_weighted_anharmonic_linewidth_percent_of_frequency": 2.5, "cubic_forces_at_classical_thermal_displacements_percent_of_harmonic": 19, "four_phonon_percent_of_heat_carrying_phonons_scattering": 14, "tunnelling_percent_of_conductivity": 6}, "structure": {"cell": {"a": 5.098, "c": 13.456}, "sites": [["Ni", "3a", 0, 0, 0], ["Ti", "3b", 0, 0, 0.5], ["F", "18f", 0.0115, 0.3948, 0.2472]], "relaxed_in": "r²SCAN+U (U = 2.4 eV on Ni and 1.4 eV on Ti)", "starting_structure": "a calculated one, made by putting other elements into a structure from the Materials Project or the Crystallography Open Database and relaxing it with the learned potential PET-OMat"}, "ground_state": {"method": "r²SCAN+U", "program": "dft", "energy_above_hull_meV_per_atom": 0, "magnetic_order": "antiferromagnetic"}, "notes_on_the_results": {"notes": ["The forces are those of the antiferromagnetic state that was calculated, at 0 K. Its spins then have less symmetry than the crystal, so the fit averages the force constants over their domains, and misses the harmonic forces by 0.3%. Heat that the spins carry is left out, and so is their scattering of phonons. That scattering would lower the lattice's part, above all where the spins are disordered. In our test at 300 K, MnF₂, MnO and MnTe, and NiO and Fe₂O₃ with a U, came out at 0.7 to 1.4 times their measured conductivities, but Cr₂O₃ at 3.4 times.", "The conductivity would be 16% higher without four-phonon scattering, and 1% lower in the relaxation-time approximation.", "Our own correction for the longest sound waves, which phono3py's mesh samples poorly, gives 8% of the conductivity.", "The grains' walls are taken to scatter every phonon. The conductivity in grains includes 0.38 W/(m K) of tunnelling, which was calculated again with the walls' scattering added to the modes' widths. The values by axis within one grain include tunnelling.", "Tunnelling isn't calculated again for the mean values without four-phonon scattering and with one isotope of each element, but is held at 0.37 W/(m K).", "By the fitted force constants, the lowest optical mode at Γ is 114 cm⁻¹, with 100% of its kinetic energy on F; and the lowest mode of the waves that double the cell, at q = (0, 1/2, 1), is 76 cm⁻¹, with 44% of its kinetic energy on F, 33% on Ni and 23% on Ti. A mode can be low because its atoms are heavy, so these shares needn't show which atom is held most loosely.", "A separate calculation of its harmonic spectrum, by frozen waves, found no imaginary mode at its own wavevectors."]}, "run_times": {"this_property": ["Drawing of randomly displaced supercells: 1 s on 4 vCPUs (AMD EPYC).", "r²SCAN+U single point, 88 runs (spin-polarised): from 8 s (48 atoms, 2×2×2 k-mesh) to 51 s (80 atoms, 2×2×2 k-mesh) on 16 vCPUs, summing to 40 min.", "PBEsol+U single point (16 atoms, 60 k-points, spin-polarised): 17 s on 4 vCPUs (AMD EPYC).", "PBEsol+U single point (16 atoms, 196 k-points, spin-polarised): 19 s on 16 vCPUs (AMD EPYC).", "PBEsol+U relaxation (16 atoms, 60 k-points, spin-polarised, 8 steps): 19 s on 16 vCPUs (AMD EPYC).", "PBEsol+U single point with band energies, 2 runs (16 atoms, 196 k-points, spin-polarised): 18 s (bands at 58 k-points) and 29 s (bands at 133 k-points) on 16 vCPUs (AMD EPYC).", "PBEsol+U DFPT permittivity and Born charges with their ground state (16 atoms, 60 k-points, further k-points of its own for the field's response, spin-polarised): 50 s on 16 vCPUs (AMD EPYC).", "phono3py and FourPhonon, phonon Boltzmann transport with three-phonon scattering and randomly sampled four-phonon processes, after a fit of force constants to given forces (8 atoms, 1,089 three-phonon q-points): 4.6 min on 16 vCPUs (AMD EPYC).", "Together these used 12 vCPU-hours."]}}